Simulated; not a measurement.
{"material": "amorphous Si₈₇N₁₃ at 2.433 g/cm³", "family": "covalent amorphous films", "design": {"base": "Si", "second": "N", "second_percent": 13, "third": null, "third_percent": 0, "fourth": null, "fourth_percent": 0, "packing": 100}, "nominal_atomic_percent": {"N": 13.0, "Si": 87.0}, "method": "One cell of this glass, which learned potentials quenched from the melt and DFT then relaxed. One cell's values scatter about the glass's. Springs hindered gas molecules from forming while it was hot, and where there is Si they also hinder any O from bonding to C or H. The density is an input. So fast a quench leaves far more dangling bonds than a real film has, and the composition may really crystallise or unmix. VASP then calculated the cells in r²SCAN+rVV10 at one k-point, without spin. A cell counts as relaxed if no force is over 0.15 eV/Å. A learned potential proposes how the ions follow a strain or a field, and directions in which it slides are pinned. That can leave one cell's modulus a fifth too high. The moduli are Voigt's averages, an upper bound. Neighbours are counted within 0.4 Å of the sum of their covalent radii but not across four-membered rings, and their means are over the atoms other than hydrogen. The mean bond length averages each kind of bond's median, and leaves out bonds to hydrogen. The formation energy is from the elements' crystals and molecules, whose runs had their own cutoff and k-meshes, with no correction. The electrons' responses are plain r²SCAN's. The spectrum is of independent electrons on a finer mesh, with the empty bands raised by HSE06's shift. The index is at 633 nm, from ε∞ in a finite field, with that spectrum's dispersion. A defect's absorption can pull a cell's index below √ε∞.", "check_against_measurements": {"summary": "Against measurements on deposited films, at their measured densities, this method's mean error, and its root-mean-square error in a change, were: Young's modulus 15% high and 31% (9 cases, and 4 with no value); index 31% high and 76% (10 cases, and 7 with no value); dielectric constant κ 4% low and 23% (13 cases, and 1 with no value). Over amorphous materials of all sorts, they were 1% high and 2% for 50 bond lengths, and 1% high and 13% for 53 coordination numbers. The index did no better than predicting no change. No formation energy or thermal conductivity was compared.", "properties": {"Young's modulus": {"bar": "missed, with an error in a change of 31%, against a bar of 22% and 143% for predicting no change", "least_change_taken_as_resolved": "37%"}, "dielectric constant κ": {"bar": "missed, with an error in a change of 23%, against a bar of 15% and 40% for predicting no change", "least_change_taken_as_resolved": "27%"}, "mean bond length": {"bar": "missed, with an error in a change of 2.7% among films, against a bar of 2% and 22% for predicting no change", "least_change_taken_as_resolved": "4%"}, "mean coordination number": {"bar": "missed, with an error in a change of 13% (15% among films), against a bar of 10% and 69% for predicting no change", "least_change_taken_as_resolved": "17%"}}, "failed": {"refractive index": "an error in a change of 76%, against a bar of 3.5% and 18% for predicting no change"}}, "atoms_in_the_cell": {"N": 14, "Si": 90}, "density_g_per_cm3": 2.433, "youngs_modulus_gpa": 134.052, "mean_coordination": 3.846, "mean_bond_length_angstrom": 2.235, "formation_energy_ev_per_atom": -0.022, "pressure_gpa": -0.244, "static_dielectric_constant": 14.724, "refractive_index": 4.186, "bulk_modulus_gpa": 84.408, "shear_modulus_gpa": 54.258, "electronic_dielectric_constant": 13.214, "hse06_gap_between_levels_at_gamma_ev": 1.079, "failures": [], "structure_from_the_learned_potential": {"cubic_cell_side_angstrom": 12.296, "positions_angstrom": {"N": [[6.778, 7.533, 6.545], [8.739, 9.414, 5.638], [4.445, 8.708, 2.368], [9.043, 6.301, 7.744], [4.656, 5.697, 7.086], [6.404, 6.513, 2.504], [6.378, 6.441, 9.054], [8.222, 8.579, 9.018], [4.053, 8.092, 8.535], [8.408, 6.955, 4.323], [4.718, 6.983, 4.634], [6.592, 5.031, 5.055], [3.518, 5.606, 9.603], [6.455, 8.938, 4.126]], "Si": [[5.504, 1.504, 5.25], [2.416, 4.224, 9.419], [3.413, 8.152, 1.099], [10.221, 1.997, 5.994], [1.288, 2.703, 4.936], [0.54, 4.503, 7.904], [11.511, 4.395, 11.708], [8.278, 11.042, 6.037], [11.745, 6.543, 0.046], [12.168, 3.318, 3.166], [3.159, 6.376, 11.111], [2.183, 0.63, 4.522], [3.006, 8.901, 7.366], [1.11, 2.186, 1.312], [8.238, 5.791, 11.969], [4.584, 2.682, 3.47], [4.65, 6.458, 8.607], [9.156, 1.859, 11.58], [8.972, 4.717, 8.508], [7.605, 8.241, 5.177], [2.574, 6.234, 2.133], [10.833, 2.011, 9.813], [4.563, 10.612, 6.689], [11.82, 7.983, 9.071], [11.619, 5.594, 3.873], [7.421, 1.033, 8.514], [1.578, 9.571, 3.769], [8.544, 10.908, 1.271], [9.421, 3.877, 0.452], [11.004, 12.127, 2.928], [10.38, 8.784, 5.673], [1.404, 3.503, 11.644], [0.351, 6.728, 2.155], [8.357, 2.849, 7.202], [5.262, 4.0, 0.453], [7.035, 9.779, 9.557], [11.854, 10.491, 6.327], [0.849, 9.684, 8.126], [4.606, 11.992, 1.523], [10.1, 12.164, 0.02], [3.017, 0.763, 8.645], [3.637, 11.368, 10.277], [9.931, 8.935, 1.853], [6.253, 6.141, 0.795], [4.73, 9.165, 9.765], [6.925, 10.032, 11.89], [0.087, 6.108, 6.127], [0.257, 11.281, 9.697], [9.994, 7.382, 3.757], [5.776, 3.366, 10.567], [1.49, 9.231, 0.193], [9.697, 7.655, 12.119], [3.162, 6.239, 4.402], [11.033, 4.294, 9.42], [3.072, 1.277, 2.399], [9.6, 0.298, 8.803], [3.667, 0.415, 6.352], [8.552, 3.655, 2.658], [7.489, 5.628, 3.661], [6.48, 2.638, 2.048], [10.572, 7.057, 7.273], [10.307, 11.001, 10.298], [1.01, 7.489, 10.948], [7.603, 7.254, 8.069], [3.823, 10.216, 2.952], [1.575, 11.359, 11.618], [10.216, 12.081, 6.683], [4.983, 7.822, 11.769], [0.065, 9.029, 2.032], [4.124, 2.781, 8.968], [3.242, 3.964, 4.98], [5.494, 11.905, 11.629], [0.639, 1.14, 8.867], [10.223, 2.112, 3.624], [6.556, 3.495, 5.928], [3.031, 4.707, 0.487], [0.424, 11.449, 4.44], [6.92, 12.151, 4.474], [12.271, 0.189, 0.913], [5.49, 10.342, 4.58], [9.714, 8.753, 10.001], [7.183, 5.15, 9.951], [0.075, 2.436, 6.92], [6.858, 0.206, 2.195], [6.643, 11.236, 7.753], [4.537, 3.938, 6.963], [1.803, 7.775, 5.543], [6.946, 1.393, 10.779], [5.694, 6.319, 5.878], [5.498, 7.769, 3.309]]}}, "structure_relaxed_by_dft": {"cubic_cell_side_angstrom": 12.296, "positions_angstrom": {"N": [[6.774, 7.536, 6.54], [8.74, 9.418, 5.642], [4.44, 8.695, 2.358], [9.032, 6.297, 7.742], [4.64, 5.688, 7.086], [6.398, 6.492, 2.502], [6.367, 6.432, 9.041], [8.214, 8.593, 9.0], [4.034, 8.081, 8.528], [8.407, 6.949, 4.322], [4.725, 6.986, 4.629], [6.587, 5.033, 5.06], [3.506, 5.598, 9.608], [6.459, 8.938, 4.115]], "Si": [[5.48, 1.485, 5.273], [2.413, 4.203, 9.428], [3.422, 8.131, 1.082], [10.252, 2.01, 5.983], [1.303, 2.731, 4.927], [0.524, 4.52, 7.935], [11.481, 4.394, 11.713], [8.276, 11.05, 6.044], [11.734, 6.529, 0.054], [12.207, 3.373, 3.149], [3.154, 6.404, 11.104], [2.125, 0.633, 4.473], [2.998, 8.906, 7.356], [1.164, 2.226, 1.291], [8.233, 5.797, 11.95], [4.604, 2.655, 3.473], [4.637, 6.445, 8.607], [9.136, 1.843, 11.596], [8.953, 4.703, 8.494], [7.605, 8.244, 5.174], [2.568, 6.23, 2.134], [10.782, 2.003, 9.795], [4.535, 10.61, 6.652], [11.802, 7.98, 9.072], [11.622, 5.605, 3.888], [7.405, 1.043, 8.494], [1.589, 9.593, 3.768], [9.068, 11.163, 1.838], [9.396, 3.873, 0.441], [10.991, 12.222, 2.915], [10.378, 8.777, 5.715], [1.385, 3.543, 11.623], [0.346, 6.726, 2.159], [8.362, 2.847, 7.172], [5.249, 3.973, 0.45], [7.019, 9.809, 9.516], [11.852, 10.499, 6.352], [0.841, 9.672, 8.142], [4.653, 11.975, 1.52], [10.126, 12.17, 0.01], [2.981, 0.758, 8.616], [3.616, 11.356, 10.243], [9.968, 8.897, 1.873], [6.252, 6.109, 0.793], [4.731, 9.168, 9.731], [6.729, 9.853, 11.863], [0.099, 6.122, 6.139], [0.226, 11.271, 9.702], [10.008, 7.378, 3.784], [5.754, 3.355, 10.565], [1.496, 9.213, 0.177], [9.69, 7.666, 12.127], [3.174, 6.232, 4.395], [11.0, 4.279, 9.43], [3.101, 1.265, 2.383], [9.571, 0.278, 8.786], [3.603, 0.405, 6.311], [8.562, 3.668, 2.647], [7.484, 5.621, 3.663], [6.496, 2.633, 2.04], [10.576, 7.035, 7.293], [10.265, 10.986, 10.297], [0.993, 7.476, 10.934], [7.595, 7.26, 8.06], [3.835, 10.216, 2.944], [1.571, 11.342, 11.618], [10.221, 12.09, 6.679], [5.028, 7.808, 11.77], [0.093, 9.021, 2.017], [4.117, 2.762, 8.953], [3.275, 3.958, 4.967], [5.476, 11.868, 11.604], [0.595, 1.128, 8.872], [10.262, 2.167, 3.62], [6.557, 3.492, 5.921], [3.035, 4.733, 0.477], [0.373, 11.438, 4.443], [6.911, 12.156, 4.502], [0.002, 0.257, 0.871], [5.492, 10.341, 4.572], [9.699, 8.744, 9.998], [7.175, 5.137, 9.941], [0.091, 2.45, 6.917], [6.918, 0.19, 2.222], [6.609, 11.251, 7.726], [4.555, 3.92, 6.965], [1.823, 7.776, 5.533], [6.939, 1.373, 10.766], [5.686, 6.321, 5.884], [5.501, 7.763, 3.298]]}}, "run_times": ["melt and quenches on learned NEPs in LAMMPS, and an anneal on PET-MAD-S 1.6, 6 runs (97 to 104 atoms): 3,717 to 4,444 s each on 4 vCPUs (AMD EPYC).", "r²SCAN+rVV10 relaxation in VASP, 6 runs (97 to 104 atoms): 528 to 1,366 s each on 16 vCPUs (AMD EPYC).", "r²SCAN response to a field in VASP, 2 runs (97 to 104 atoms): 1,667 to 1,901 s each on 16 vCPUs (AMD EPYC).", "r²SCAN+rVV10 force constants in VASP, 2 runs (97 to 104 atoms): 730 to 863 s each on 16 vCPUs (AMD EPYC, Intel Xeon).", "r²SCAN+rVV10 elastic constants in VASP, 6 runs (97 to 104 atoms): 841 to 2,030 s each on 16 vCPUs (AMD EPYC, Intel Xeon).", "HSE06 levels in VASP, 4 runs (97 to 104 atoms): 113 to 334 s each on 16 vCPUs (AMD EPYC).", "r²SCAN optical spectrum in VASP, 4 runs (97 to 104 atoms): 424 to 706 s each on 16 vCPUs (AMD EPYC, Intel Xeon).", "r²SCAN response to a field in VASP, with no result, 2 runs: 99 to 105 s each on 16 vCPUs (AMD EPYC)."]}